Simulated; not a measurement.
{"formula": "LiGaGe", "space_group": "P6_3mc", "property": "surface energy and work function", "of": {"face": "(1 0 -1 1)", "terminations": ["half a plane of Li, with Ga at 0.11 Å beneath it as cut", "half a plane of Li, with Ga at 0.42 Å beneath it as cut"]}, "method": {"name": "r²SCAN on a slab", "program": "dft", "known_error": "In our r²SCAN tests, work functions were 0.2 eV too low on average and up to 0.7 (37 faces of 16 crystals), and five elements' mean surface energies within 21% of measurement; compounds' are untested."}, "notes": ["The surface stress is rough: in our test on one face of a metal, it went from 0.8 to 1.9 N/m with the mesh and the thickness.", "The cut leaves half of one plane on each side, and a face that ends in a whole plane can have very different values.", "The slab's two sides differ, so its energy and stress are their means, and any pair of numbers is in the order of the terminations.", "The slab is bare and stoichiometric. A learned potential (PET-OMat) chose its cut and starting positions, from which r²SCAN relaxed it, with its middle held. A reconstruction may have been missed, and no other thickness was tried.", "The remaining notes are on the crystal's structure and ground state.", "A real form can lie above another if it is made at high pressure or temperature. DFT can also misrank two forms, as r²SCAN puts rutile above anatase, and hcp Co above bcc."], "caution": "Some of these results are doubtful; see the notes after them.", "structure": {"cell": {"a": 4.171, "c": 6.792}, "sites": [["Li", "2a", 0, 0, 0], ["Ga", "2b", "1/3", "2/3", 0.2009], ["Ge", "2b", "1/3", "2/3", 0.8164]], "relaxed_in": "r²SCAN", "starting_structure": "a measured one from the Crystallography Open Database", "slab": {"atoms": 60, "thickness_A": 15.9, "surface_cell": {"a": 7.97, "b": 8.34, "gamma": 105.2}}}, "values": {"mean_surface_energy_J_per_m2": 0.89, "work_function_eV": [3.73, 3.84], "mean_tensile_surface_stress_averaged_over_directions_N_per_m": 1.1, "outer_atoms_move_out_from_slab_middle_A": [{"Li": -0.16}, {"Li": -0.39}]}, "ground_state": {"method": "r²SCAN", "program": "dft", "energy_above_hull_meV_per_atom": 9, "magnetic_order": "none"}, "notes_on_the_results": {"notes": ["Relaxing moves Ga atoms by up to 1.2 Å, so the values are of a face that has rearranged, and may no longer end as it was cut.", "The cut breaks 10.9 Li–Ga (2.77 Å), 9.4 Ga–Ge (2.53 to 2.61 Å) and 7.8 Li–Ge (2.71 Å) bonds per nm², besides 10.9 Li–Ga (3.15 Å), 7.8 Li–Ge (3.23 Å) and 3.1 Li–Li (3.40 Å) contacts, for the two new faces together.", "Another cut of this face gives 0.89 J/m², as the mean of its two sides.", "The remaining notes are on the crystal's structure and ground state.", "The crystal lies 9 meV per atom above another structure of this formula, one built by analogy with a form of LiAlGe, in space group F-43m.", "The ground state's bands, in r²SCAN, touch or overlap only slightly, and that functional can close a real gap."]}, "run_times": {"this_property": ["The learned potential PET-OMat, first guess at the structure, which DFT may not use (6 atoms): 7 s on 4 vCPUs (Intel Xeon).", "The learned potential PET-OMat, screening and relaxations of candidate slabs, 3 runs (at most 112 atoms): from 72 s (1 face) to 4.3 min (12 faces) on 16 vCPUs (AMD EPYC), summing to 7.1 min.", "r²SCAN relaxation in a fixed cell, 2 runs (cell with vacuum): 16 s (12 atoms, 81 k-points, 5 steps) and 71 s (24 atoms, 54 k-points, 6 steps) on 4 vCPUs (AMD EPYC).", "r²SCAN relaxation in a fixed cell, 3 runs (cell with vacuum): from 41 s (24 atoms, 54 k-points, 6 steps) to 2.7 min (60 atoms, 25 k-points, 7 steps) on 16 vCPUs (AMD EPYC), summing to 4.3 min.", "r²SCAN single point, 5 runs: from 10 s (6 atoms, 1,690 k-points) to 97 s (6 atoms, 1,911 k-points) on 4 vCPUs, summing to 4.5 min.", "r²SCAN single point, 4 runs: from 32 s (24 atoms, 104 k-points, cell with vacuum) to 2.4 min (60 atoms, 49 k-points, cell with vacuum) on 16 vCPUs (AMD EPYC), summing to 4.5 min.", "Together these used 4.7 vCPU-hours.", "These runs were for 5 cuts of its faces together."]}}